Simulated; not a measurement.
{"formula": "Ca5GaGe2", "space_group": "I4/mcm", "property": "relaxed structure and formation energy", "method": {"name": "r²SCAN", "program": "dft", "known_error": "On alloys and other crystals with few anions or none in our tests, it missed measured formation enthalpies by 0.05 eV per atom and volumes by 1.5% on average. Its competing phases and elements may have used any of our builds. Put on one zero, their energies agreed within 0.13 meV per atom in nine of ten, but about one magnetic run in fifty ended in another state."}, "notes": ["A learned potential took the relaxation's first steps, and DFT finished it. No distortion of lower symmetry was looked for, except any that an order of spins or orbitals brings, so the crystal may be unstable against one.", "The hull is built from a list of measured and predicted phases of these elements, in the same method. Most of those were relaxed by a learned potential and then loosely by DFT, which in a few left the potential's cell as it was.", "The states at the Fermi level are averaged over about 0.1 eV.", "A label such as Ca1 counts that element's sites, in the structure's order.", "The formation energy is relative to fcc Ca, α-Ga and diamond Ge.", "Our list of phases has no other structure of this formula, so none was compared."], "caution": "Some of these results are doubtful; see the notes after them.", "structure": {"cell": {"a": 7.749, "c": 14.995}, "sites": [["Ca", "4c", 0, 0, 0], ["Ca", "16l", 0.1767, 0.6767, 0.1395], ["Ga", "4a", 0, 0, 0.25], ["Ge", "8h", 0.3838, 0.8838, 0]], "relaxed_in": "r²SCAN", "before_relaxation": {"source": "a calculated one from the Alexandria database", "space_group": "I4/mcm", "cell": {"a": 7.788, "c": 14.976}, "sites": [["Ca", "4c", 0, 0, 0], ["Ca", "16l", 0.1764, 0.6764, 0.1409], ["Ga", "4a", 0, 0, 0.25], ["Ge", "8h", 0.3831, 0.8831, 0]]}}, "values": {"formation_energy_eV_per_atom": -0.619, "energy_above_hull_meV_per_atom": 57, "cohesive_energy_eV_per_atom": 3.25, "band_gap_eV": 0.0, "states_at_fermi_level_per_eV_per_atom": 0.41, "unenhanced_sommerfeld_coefficient_mJ_per_K2_per_mol_of_atoms": 0.97, "density_g_per_cm3": 3.06, "volume_Å3_per_atom": 28.13, "magnetic_order": "antiferromagnetic", "kind_of_order_is_decided_in_this_method": true, "net_moment_μB_per_formula_unit": 0.0, "dimensions_of_bonding": 3, "is_polar": false, "nearest_neighbours_Å": {"Ge–Ge": 2.55, "Ca–Ge": 3.09, "Ca–Ga": 3.3}, "neighbours": {"Ca1": "4 Ge at 3.11 Å, 8 Ca at 3.54 Å and 2 Ga at 3.75 Å", "Ca2": "3 Ge (1 at 3.09 and 2 at 3.12 Å), 2 Ga at 3.30 Å and 4 Ca (2 at 3.54, 1 at 3.68 and 1 at 3.87 Å)", "Ga": "10 Ca (8 at 3.30 and 2 at 3.75 Å)", "Ge": "1 Ge at 2.55 Å and 8 Ca (2 at 3.09, 2 at 3.11 and 4 at 3.12 Å)"}, "lowest_mixture_of_other_formulas": [{"formula": "Ca2Ge", "space_group": "Pnma", "share_of_atoms": 0.75, "formation_energy_eV_per_atom": -0.723, "structure_is_from": "the Materials Project"}, {"formula": "CaGa", "space_group": "Cmcm", "share_of_atoms": 0.25, "formation_energy_eV_per_atom": -0.534, "structure_is_from": "the Materials Project"}], "energy_above_that_mixture_meV_per_atom": 57}, "notes_on_the_results": {"notes": ["DFT often gives a metal weak moments that the real one lacks, so this one's may not be real."]}, "run_times": {"relaxation_and_ground_state": ["The learned potential PET-MAD, first guess at the structure, which DFT may not use (16 atoms): 11 s on 4 vCPUs (Intel Xeon).", "r²SCAN single point, 4 runs (16 atoms): from 9 s (75 k-points, light settings) to 47 s (75 k-points, spin-polarised, light settings) on 4 vCPUs (AMD EPYC), summing to 96 s.", "r²SCAN single point, 8 runs (spin-polarised): from 12 s (16 atoms, 128 k-points, light settings) to 2.2 min (32 atoms, 64 k-points, light settings) on 16 vCPUs (AMD EPYC), summing to 5.2 min.", "r²SCAN relaxation (16 atoms, 5×5×5 k-mesh, spin-polarised, 5 steps): 27 s on 16 vCPUs (AMD EPYC).", "r²SCAN single point with band energies (32 atoms, 100 k-points, bands at 45 k-points, spin-polarised): 2.0 min on 16 vCPUs (AMD EPYC).", "Together these used 2.2 vCPU-hours."]}}